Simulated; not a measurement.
{"formula": "Ni3P", "space_group": "I-4", "property": "the elastic constants, and the bulk, shear and Young's moduli", "method": {"name": "small strains, starting from the crystal as relaxed in vdW-DF2", "program": "VASP 6.6.1", "run_in": "vdW-DF2", "as_run": ["VASP strained the relaxed crystal, in vdW-DF2."], "in_general": "The cell is strained slightly along each independent direction, its atoms are relaxed, and the elastic constants are read from the stresses, in the ground state's own method and magnetic order. The moduli are Hill's means for a dense polycrystal at 0 K. They say how a perfect crystal gives at first, and nothing of when it yields or breaks. Our DFT code, VASP or ABINIT gives the forces and stresses, and our own scripts fit the constants to them. Outside our DFT code they also relax the atoms, and they correct VASP's stress for its cutoff."}, "notes": ["VASP strained the relaxed crystal, in vdW-DF2."], "values": {"bulk_modulus_in_GPa": null, "shear_modulus_in_GPa": null, "Young's_modulus_in_GPa": null}, "structure": {"cell": {"a": 9.225, "c": 4.501}, "sites": [["Ni", "8g", 0.0334, 0.135, 0.2238], ["Ni", "8g", 0.0766, 0.6114, 0.0103], ["Ni", "8g", 0.166, 0.7209, 0.4963], ["P", "8g", 0.0495, 0.216, 0.7315]], "relaxed_in": "vdW-DF2", "starting_structure": "a measured one from the Crystallography Open Database"}, "notes_on_the_results": {"notes": ["Stiffness: no result. A strained cell's calculation didn't finish."]}, "run_times": {"this_calculation": ["The learned potential PET-OMat, finite-difference Hessian to precondition DFT's relaxation, 3 runs (16 atoms): 8 to 10 s each on 4 vCPUs (Intel Xeon), summing to 27 s.", "VASP, vdW-DF2 relaxation in a fixed cell for the elastic constants, 2 runs (16 atoms, 13×13×13 k-mesh): 3.3 h (4 steps) and 5.7 h (7 steps) on 32 vCPUs.", "VASP, vdW-DF2 relaxation in a fixed cell for the elastic constants, unfinished (16 atoms, 13×13×13 k-mesh): 10 h on 32 vCPUs (Intel Xeon).", "Together these used 608 vCPU-hours."]}}